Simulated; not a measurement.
{"formula": "KPtTeO6", "space_group": "P312", "property": "magnetic ordering temperature, exchange couplings and magnons", "method": {"name": "r²SCAN linear response, with a classical Monte Carlo", "program": "The DFT code and UppASD 6.0.2"}, "notes": ["These values belong to the calculated collinear order, which may well not be the real one, and another order would have others.", "The spins are turned slightly, with all the electrons free to relax, and the energy is mapped on E = −Σ J e·e over pairs of unit vectors, so a positive J favours parallel spins.", "The Curie–Weiss temperature is much rougher than an ordering temperature, and can have the wrong sign where couplings compete.", "A coupling's neighbours are the number of such pairs that an atom of its first site has, on average.", "The values leave out spin–orbit coupling.", "The remaining notes are on the crystal's structure and ground state.", "The ground state's two gaps alone don't show whether spin–orbit coupling has inverted the bands.", "Without a U, r²SCAN can turn an insulating oxide or halide with moments into a metal.", "r²SCAN can give a metal moments that are too large, or that the real one lacks, and can choose the wrong order."], "caution": "Some of these results are doubtful; see the notes after them.", "structure": {"cell": {"a": 5.207, "c": 6.022}, "sites": [["K", "1a", 0, 0, 0], ["Pt", "1d", "1/3", "2/3", 0.5], ["Te", "1f", "2/3", "1/3", 0.5], ["O", "6l", 0.3768, 0.0047, 0.68]], "relaxed_in": "r²SCAN", "starting_structure": "a calculated one from the Alexandria database"}, "values": {"curie_temperature_K": 22, "mean_field_temperature_K": 44, "curie_weiss_temperature_K": 44, "model_keeps_the_order": true, "magnon_bandwidth_meV": 56, "mean_spins_with_what_they_induce_μB": {"Pt": 1.0}, "chief_couplings": [{"pair": "Pt–Pt", "distance_Å": 5.21, "neighbours": 4, "J_meV": 3.28}, {"pair": "Pt–Pt", "distance_Å": 5.21, "neighbours": 2, "J_meV": -1.17}, {"pair": "Pt–Pt", "distance_Å": 7.96, "neighbours": 12, "J_meV": {"from": -0.02, "to": 0.01}}, {"pair": "Pt–Pt", "distance_Å": 9.02, "neighbours": 4, "J_meV": 0.16}, {"pair": "Pt–Pt", "distance_Å": 9.02, "neighbours": 2, "J_meV": 0.0}]}, "ground_state": {"method": "r²SCAN", "program": "dft", "energy_above_hull_meV_per_atom": 34, "magnetic_order": "ferromagnetic", "kind_of_order_is_decided_in_this_method": false}, "notes_on_the_results": {"notes": ["An oxide or a halide without a gap is often a false metal, whose couplings can be far from the real crystal's.", "In this calculation it is a metal. The moment on O (0.20 μB) counts as induced, and not as a spin. Induced moments are by Hirshfeld's partitioning.", "All of one atom's couplings add up to: Pt +11.3 meV. The model fades them out between 12 and 24 Å, and each sum is of the faded ones, though the chief couplings are given whole. Pairs that the crystal's symmetry relates have different couplings in this order, which no Heisenberg model on a rigid lattice would give. One cause may be that the order strains the cell, so that the pairs' lengths differ from those listed by up to 0.11 Å. The couplings are therefore averaged for all but the magnons, and then add up to: Pt +11.3 meV.", "This order isn't quite stable in the model, but cooling it in UppASD finds nothing that is lower by a thousandth of its energy.", "In one direction its order has next to no stiffness, since its layers or chains are hardly coupled or since couplings cancel, and a lone layer or chain of such spins never quite orders. So the Monte Carlo's figure is only an estimate: the temperature at which the order spreads across the finite sample that was simulated, or across one of its layers. Whether and where the real crystal orders would depend on its anisotropy and on quantum fluctuations, which are left out.", "The magnons are from linear spin-wave theory without anisotropy, and some spins twist almost freely, at least in one direction, so no stiffness is given for the long waves. The higher magnons would be broadened by the electrons' spin flips. The model holds these small moments at a fixed size, so its magnons may be far off.", "The response is on a k-mesh of 800 points, with a smearing of 0.1 eV. The DFT code warned that this smearing is too wide for a gap on that mesh, so the couplings may be far from those at 0 K.", "Moments this small change their size as they turn, which the model leaves out, so the temperatures may be wrong by a factor of two or more.", "A metal's distant couplings converge slowly. In our test on 142 metals of up to 16 atoms, by the force theorem, a k-mesh 1.5 times as fine, with the couplings faded out by 36 Å, changed the mean-field temperature by a median 1%. It changed those stiffnesses and magnon speeds that we would give as values by a median 3%, and one in ten by over 14%, and it reversed the order's stability against small turns in 9 of the metals.", "The remaining notes are on the crystal's structure and ground state.", "The magnetic order is undecided, since the lowest states are too close to rank with confidence.", "A distortion to a lower symmetry strains the crystal by up to 1.6% and shifts atoms by up to 0.04 Å, which is averaged out in the structure that is given."]}, "run_times": {"this_property": ["r²SCAN single point (9 atoms, 108 k-points, spin-polarised, light settings): 22 s on 4 vCPUs (Intel Xeon).", "r²SCAN single point with exchange couplings (9 atoms, 800 k-points, spin-polarised): 11 min on 8 vCPUs (Intel Xeon).", "UppASD, classical Heisenberg Monte Carlo temperature scan with the model's ground state and spin waves (1 spin and 206 couplings per cell, supercells of some thousands of spins): 1.9 min on 2 vCPUs (AMD EPYC).", "Together these used 91 vCPU-minutes."]}}